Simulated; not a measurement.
{"formula": "BaGdAgPo3", "space_group": "Cmcm", "property": "Bader charges", "method": {"name": "r²SCAN+rVV10, with Bader's analysis of the density", "program": "our DFT code", "known_error": "In our tests on over 100 crystals, our DFT code's and VASP's mean charges of an element differed by 0.01 e in the median, and by about 0.3 e at most, in perchlorates, where our DFT code's match a calculation with all the electrons."}, "notes": ["Sites are numbered by element in the order of the structure's list, and are given only where an element's atoms differ by 0.05 e or more.", "A Bader charge is not an oxidation state: in a salt it's usually smaller, and in an alloy it also counts how the atoms share the space.", "Our own script averages the atoms' charges, and gives any maximum of the density on a bond between two like atoms of a non-metal or metalloid to those atoms.", "The values leave out spin–orbit coupling.", "The remaining notes are on the crystal's structure and ground state.", "Nearly all the compounds of Po from which the hull is built are copies of like elements' compounds, so a missing competing phase is likelier than usual.", "The ground state's band edges weren't searched for again with spin–orbit coupling, so its gap with that may be too wide. The ground state's two gaps alone don't show whether spin–orbit coupling has inverted the bands.", "Without spin–orbit coupling, the gap in r²SCAN+rVV10 of a compound of Pb, Bi or Po can be far wider than the real one, as it is in PbTe and Bi₂Te₃.", "With spin–orbit coupling a gap in r²SCAN+rVV10 is usually too narrow, unless the bands are inverted, so it needn't be nearer the real one than the gap without.", "r²SCAN+rVV10 can choose the wrong magnetic order, or give one to a crystal that really has none."], "caution": "The crystal's structure or ground state is in some doubt; see the notes after the results.", "values": {"mean_charges_e": {"Ba": 1.38, "Gd": 1.69, "Ag": -0.08, "Po": -1.0}, "charges_of_unlike_sites_e": {"Po1": -0.94, "Po2": -1.03}, "mean_basin_volumes_Å3": {"Ba": 29.2, "Gd": 19.7, "Ag": 23.7, "Po": 44.7}}, "structure": {"cell": {"a": 4.612, "b": 15.275, "c": 11.734}, "sites": [["Ba", "4c", 0, 0.2416, 0.25], ["Gd", "4a", 0, 0, 0], ["Ag", "4c", 0, 0.533, 0.25], ["Po", "4c", 0, 0.9181, 0.25], ["Po", "8f", 0, 0.3579, 0.5505]], "relaxed_in": "r²SCAN+rVV10", "starting_structure": "a guess, made by putting other elements into another crystal's structure, with its cell estimated from like compounds, by learned potentials and a fit to DFT's volumes"}, "ground_state": {"method": "r²SCAN+rVV10", "program": "our DFT code", "energy_above_hull_meV_per_atom": 0, "magnetic_order": "antiferromagnetic", "kind_of_order_is_decided_in_this_method": false}, "notes_on_the_results": {"notes": ["The remaining notes are on the crystal's structure and ground state.", "The magnetic order is undecided, since the lowest states are too close to rank with confidence.", "The gap depends on the order: in r²SCAN+rVV10 and on the same k-points, another state, with a net moment of 7.0 μB per formula unit, has a gap that is 0.28 eV narrower."]}, "run_times": {"this_property": ["Our DFT code, r²SCAN+rVV10 single point with Bader charges (24 atoms, 48 k-points, spin-polarised): 3.2 min on 16 vCPUs (Intel Xeon)."]}}